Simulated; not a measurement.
{"formula": "Ba2La4Bi3N2", "space_group": "I4/mmm", "property": "electric field gradients and quadrupole couplings", "method": {"name": "r²SCAN+rVV10", "program": "dft", "known_error": "In our tests on 74 crystals, 83 quadrupole couplings of various elements lay typically 10% from the measured ones, and within 25% four times in five, though small ones can be far off."}, "notes": ["The gradients are for atoms at rest. Vzz is the tensor's principal value of largest size. A coupling is the size of eQVzz/h, for the isotope's tabulated quadrupole moment Q (Stone, IAEA, INDC(NDS)-0833, 2021, and for Bi arXiv:2503.19488). A site's number counts its element's sites in the structure's order. The gradients are calculated with harder PAW data than usual, which can change the gradients at elements other than Bi by about a tenth.", "Spin–orbit coupling is left out, which can move the gradients at and beside Bi. In our tests it moved some heavy elements' by next to nothing, and Bi's in Bi₂Se₃ by over half."], "caution": "Some of these results are doubtful; see the notes after them.", "values": {"sites": {"Ba": {"Vzz_1e21_V_per_m2": -7.43, "asymmetry": 0.0, "isotope": "137Ba", "quadrupole_coupling_size_MHz": 42.4, "highest_NQR_line_MHz": 21.2}, "La": {"Vzz_1e21_V_per_m2": -25.9, "asymmetry": 0.34, "isotope": "139La", "quadrupole_coupling_size_MHz": 129, "highest_NQR_line_MHz": 27.3}, "Bi1": {"Vzz_1e21_V_per_m2": 11.9, "asymmetry": 0.0, "Vzz_axis": "along c", "isotope": "209Bi", "quadrupole_coupling_size_MHz": 121, "highest_NQR_line_MHz": 20.2}, "Bi2": {"Vzz_1e21_V_per_m2": 8.12, "asymmetry": 0.0, "Vzz_axis": "along c (towards a neighbouring Ba)", "isotope": "209Bi", "quadrupole_coupling_size_MHz": 82.9, "highest_NQR_line_MHz": 13.8}, "N": {"Vzz_1e21_V_per_m2": 1.92, "asymmetry": 0.0, "isotope": "14N", "quadrupole_coupling_size_MHz": 0.948, "highest_NQR_line_MHz": 0.711}}}, "structure": {"cell": {"a": 5.031, "c": 27.68}, "sites": [["Ba", "4e", 0, 0, 0.3052], ["La", "8g", 0, 0.5, 0.0825], ["Bi", "2a", 0, 0, 0], ["Bi", "4e", 0, 0, 0.1703], ["N", "4e", 0, 0, 0.4046]], "relaxed_in": "r²SCAN+rVV10", "starting_structure": "a calculated one from the Alexandria database"}, "ground_state": {"method": "r²SCAN+rVV10", "program": "dft", "energy_above_hull_meV_per_atom": 81, "magnetic_order": "none"}, "notes_on_the_results": {"notes": ["By Löwdin's projections, Bi1's p orbital along the axis of Vzz holds 1.22 electrons, and the two across it 1.34 each on average; Bi2's p orbital along the axis of Vzz holds 1.29 electrons, and the two across it 1.31 each on average. These counts move charge from anions to cations, so they compare only between sites with like neighbours, and to about 0.03 electron. In our tests an imbalance of under 0.2 electron followed the gradient poorly.", "At Ba, La and N, a coarser mesh of k-points may change the gradient by up to a quarter, or by 0.04 × 10²¹ V/m² where it is small."]}, "run_times": {"this_property": ["r²SCAN+rVV10 single point with electric field gradients (11 atoms, 675 k-points, 800 eV cutoff): 44 s on 16 vCPUs (AMD EPYC).", "r²SCAN+rVV10 single point with electric field gradients (11 atoms, 256 k-points, 800 eV cutoff): 3.2 min on 4 vCPUs (Intel Xeon).", "r²SCAN+rVV10 single point (11 atoms, 256 k-points): 99 s on 4 vCPUs (Intel Xeon).", "Together these used 31 vCPU-minutes."]}}